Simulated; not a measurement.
{"formula": "MnMo2Se4S2", "space_group": "Cc", "property": "altermagnetism and spin splitting", "method": {"name": "r²SCAN+rVV10", "program": "dft", "known_error": "Its classing of a given order agreed with a second analysis for all 137 antiferromagnets in our tests, so it is as sure as the calculated order and structure."}, "notes": ["These values belong to the calculated collinear order, which may well not be the real one, and another order would have others.", "The remaining notes are on the crystal's structure and ground state.", "Without a U, the gap in r²SCAN+rVV10 of a compound with moments on an open d shell can be several times too narrow.", "r²SCAN+rVV10 can choose the wrong magnetic order, or give one to a crystal that really has none."], "caution": "The crystal's structure or ground state is in some doubt; see the notes after the results.", "structure": {"cell": {"a": 37.712, "b": 3.29, "c": 5.715, "beta": 92.87}, "sites": [["Mn", "4a", 0, 0.2396, 0], ["Mo", "4a", 0.1623, 0.2501, 0.3881], ["Mo", "4a", 0.3363, 0.2499, 0.7791], ["Se", "4a", 0.1182, 0.2499, 0.7066], ["Se", "4a", 0.2064, 0.2499, 0.7358], ["Se", "4a", 0.2922, 0.25, 0.4314], ["Se", "4a", 0.3804, 0.2501, 0.4606], ["S", "4a", 0.0366, 0.2559, 0.3462], ["S", "4a", 0.4633, 0.2438, 0.822]], "relaxed_in": "r²SCAN+rVV10", "starting_structure": "a calculated one from the Alexandria database"}, "values": {"is_altermagnet": false, "largest_spin_moment_within_a_sphere_μB": 2.92}, "ground_state": {"method": "r²SCAN+rVV10", "program": "dft", "energy_above_hull_meV_per_atom": 96, "magnetic_order": "antiferromagnetic", "kind_of_order_is_decided_in_this_method": false}, "notes_on_the_results": {"notes": ["In the calculated order, spins are opposed in all of the Mn–Mn pairs at 3.26 Å and in all at 3.29 Å. The real crystal's pattern can be another.", "It isn't an altermagnet, since a translation takes one spin's atoms to the other's, which makes the two spins' bands the same at every k-point. None of the orders that were searched is one.", "The remaining notes are on the crystal's structure and ground state.", "The crystal's relaxation began in space group P3m1 with 9 atoms in the primitive cell, and didn't keep that symmetry.", "The magnetic order is undecided, since the states that were compared may fill their orbitals differently."]}}